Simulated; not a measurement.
{"formula": "Au2B2Se3S", "space_group": "C2", "property": "electronic permittivity and Born charges", "method": {"name": "HSE06 perturbation theory, with the ions held, on the structure from r²SCAN", "program": "dft", "known_error": "In our tests of HSE06 on 19 crystals without moments, the electronic permittivity was typically 2% from the measured one, and at worst 35% too low."}, "notes": ["The indices and the reflectance, at normal incidence, hold well below the gap and above the vibrations, and the polarisability is by Clausius and Mossotti's relation. A single permittivity is a mean over directions, and the single index and the reflectance follow from the mean electronic permittivity. The principal indices are listed lowest first, and the birefringence is their spread.", "Tensors have x along a and y in the plane of a and b, and a Born tensor is that of the atom at its site's listed position, with a row for each direction of the field. An element's sites are numbered in the structure's order.", "The values leave out spin–orbit coupling.", "The remaining notes are on the crystal's structure and ground state.", "The gap in r²SCAN is typically 20 to 30% too narrow, by our tests."], "caution": "Some of these results are doubtful; see the notes after them.", "values": {"electronic_permittivity": 9.18, "refractive_index": 3.03, "principal_refractive_indices": [2.904, 3.075, 3.106], "birefringence": 0.201, "reflectance_below_the_gap": 0.254, "electronic_polarisability_Å3_per_formula_unit": 25.3, "electronic_permittivity_tensor": [[8.78, 0, -0.48], [0, 9.65, 0], [-0.48, 0, 9.11]], "born_charges_e": [{"site": "Au", "mean": 1.25, "tensor": [[1.06, 0.16, -0.25], [0.04, 1.34, 0.02], [-0.29, -0.08, 1.35]]}, {"site": "B", "mean": 1.76, "tensor": [[1.92, -0.07, -0.21], [0.27, 1.75, 0], [0, -0.15, 1.61]]}, {"site": "Se1", "mean": -1.52, "tensor": [[-0.9, 0, 0.45], [0, -1.58, 0], [-0.19, 0, -2.09]]}, {"site": "Se2", "mean": -1.36, "tensor": [[-1.29, 0.38, -0.07], [0.57, -1.61, 0.11], [0.11, 0.09, -1.2]]}, {"site": "S", "mean": -1.77, "tensor": [[-2.49, 0, 0.61], [0, -1.37, 0], [0.55, 0, -1.43]]}]}, "structure": {"cell": {"a": 10.797, "b": 5.687, "c": 5.507, "beta": 120.98}, "sites": [["Au", "4c", 0.1133, 0, 0.7947], ["B", "4c", 0.1219, 0.5025, 0.3771], ["Se", "2a", 0, 0.69, 0], ["Se", "4c", 0.2313, 0.2325, 0.3024], ["S", "2b", 0, 0.3539, 0.5]], "relaxed_in": "r²SCAN", "starting_structure": "a guess, made by putting other elements into a structure that a learned potential had relaxed, and scaling its cell"}, "ground_state": {"method": "r²SCAN", "program": "dft", "energy_above_hull_meV_per_atom": 235, "magnetic_order": "none"}, "notes_on_the_results": {"notes": ["Those differ slightly, which adds to the error of any difference between the runs, and can by itself fail a check.", "The field's first k-mesh was too coarse, so HSE06's response is from a finer one.", "Where the gap without exact exchange is narrow or closed, as it is here, HSE06's electronic permittivity can be far off.", "The structure's stability wasn't tested in HSE06. In r²SCAN a vibration at Γ is imaginary, at 24i cm⁻¹.", "The remaining notes are on the crystal's structure and ground state.", "The crystal's relaxation moved far from the starting structure."]}, "run_times": {"this_property": ["HSE06 single point (8 atoms, 60 k-points): 17 s on 16 vCPUs (AMD EPYC).", "HSE06 DFPT permittivity and Born charges with their ground state (8 atoms, 60 k-points): 11 min on 16 vCPUs (AMD EPYC).", "r²SCAN DFPT permittivity and Born charges with their ground state (8 atoms, 60 k-points): 60 s on 16 vCPUs (AMD EPYC).", "r²SCAN DFPT permittivity and Born charges with their ground state (8 atoms, 144 k-points, further k-points of its own for the field's response): 44 s on 16 vCPUs (AMD EPYC).", "HSE06 DFPT permittivity and Born charges with their ground state (8 atoms, 240 k-points, further k-points of its own for the field's response): 3.2 min on 32 vCPUs (Intel Xeon).", "Together these used 5.1 vCPU-hours."]}}